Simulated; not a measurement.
{"formula": "PrMn2Ge2", "space_group": "I4/mmm", "property": "Bader charges", "method": {"name": "r²SCAN, with Bader's analysis of the density", "program": "our DFT code", "known_error": "In our tests on ten compounds of lanthanides with 4f in the core, our DFT code's charge on the lanthanide was 0.03 to 0.08 e higher than VASP's, and no other element's differed by more."}, "notes": ["A Bader charge is not an oxidation state: in a salt it's usually smaller, and in an alloy it also counts how the atoms share the space.", "Our own script averages the atoms' charges, and gives any maximum of the density on a bond between two like atoms of a non-metal or metalloid to those atoms.", "Electrons between the atoms, as in an electride, count as an atom's unless the density has a maximum there.", "The remaining notes are on the crystal's structure and ground state.", "Pr is calculated as trivalent, with its 4f electrons held in the core, so their moment and levels are left out. Its PAW file is pslibrary's, regenerated with an added f projector that was set by agreement with VASP.", "r²SCAN can give a metal moments that are too large, or that the real one lacks, and can choose the wrong order.", "r²SCAN's large moments on Mn made several metals' volumes over 5% too large in our tests."], "caution": "The crystal's structure or ground state is in some doubt; see the notes after the results.", "structure": {"cell": {"a": 4.193, "c": 10.96}, "sites": [["Pr", "2a", 0, 0, 0], ["Mn", "4d", 0, 0.5, 0.25], ["Ge", "4e", 0, 0, 0.3812]], "relaxed_in": "r²SCAN", "starting_structure": "a calculated one from the Materials Project"}, "values": {"mean_charges_e": {"Pr": 1.52, "Mn": 0.43, "Ge": -1.19}, "mean_basin_volumes_Å3": {"Pr": 21.1, "Mn": 14.5, "Ge": 23.1}}, "ground_state": {"method": "r²SCAN", "program": "our DFT code", "energy_above_hull_meV_per_atom": 0, "magnetic_order_without_4f_moments": "antiferromagnetic"}, "notes_on_the_results": {"notes": ["The remaining notes are on the crystal's structure and ground state.", "In its magnetic order, a distortion shifts atoms by up to 0.03 Å, which is averaged out in the structure that is given."]}, "run_times": {"this_property": ["Our DFT code, r²SCAN single point with Bader charges (20 atoms, 288 k-points, spin-polarised): 42 s on 16 vCPUs (AMD EPYC)."]}}